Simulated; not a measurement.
{"formula": "Bi2O2(SeO4)", "space_group": "Ccce", "property": "point defect", "of": {"defect": "interstitial O"}, "method": {"name": "r²SCAN supercell at one k-point, searched from several starting structures in PBEsol, relaxed in VASP, given its energies by single points in our DFT code, corrected for its size, and set against HSE06's band edges", "program": "VASP 6.6.1 for the supercells' structures, with our DFT code for their energies, our DFT code for the band edges and the permittivity, and pydefect 0.10.1 for the correction", "known_error": "This sort of defect wasn't checked systematically, but donors' levels deeper than 0.1 eV were 0.4 eV from measured ones on average, and anion vacancies' 0.6 eV; formation energies were 0.5 eV off for Schottky and Frenkel pairs, nearly all in halides, and a like calculation of neutral oxygen vacancies was 0.8 eV off. All those tests but the oxygen vacancies' had VASP's energies for the supercells, and not our DFT code's. The cells weren't relaxed again in our DFT code, which would usually change the energies only slightly."}, "notes": ["Charges from +4 to −2 were calculated, in a supercell of 72 atoms whose images lie 10.0 Å apart. There, at one mean-value k-point, away from Γ, VASP relaxed 28 defect structures with PBEsol, and then, with r²SCAN, the best at each charge that the defect held. A relaxation stops, often at its first step in the second functional, once it is predicted to gain under 4 meV more in the first or 8 meV in the second, and that gain is counted. One that runs out of steps may have up to 50 meV left. The size correction (after Kumagai and Oba) uses a static permittivity of 23 to 63 by axis.", "By these energies the crystal can't form from O₂ at 1000 K and 1 bar (−1.10 eV for O), so, of the growths that its competing phases allow, the one that needs the least of that gas is taken, whether or not it is the best. These energies put the crystal 9 meV per atom above its competing phases of other formulas, which is within the functional's error, so it is taken as level with them, which narrows the chemical potentials' range or fixes them. From its element at 0 K, whatever else that would form, it costs 0.28 eV less.", "The remaining notes are on the crystal's structure and ground state.", "With spin–orbit coupling a gap in r²SCAN is usually too narrow, so it needn't be nearer the real one than the gap without."], "caution": "Some of these results are doubtful; see the notes after them.", "values": {"host_band_gap_eV": 3.53, "stable_charges": [2, 1, 0, -2], "further_charges_may_be_stable": true, "transition_levels": [{"charges": "+2/+1", "above_valence_band_eV": 0.58, "below_conduction_band_eV": 2.95}, {"charges": "+1/0", "above_valence_band_eV": 0.82, "below_conduction_band_eV": 2.71}, {"charges": "0/-2", "above_valence_band_eV": 1.9, "below_conduction_band_eV": 1.62}], "formation_energy_with_fermi_level_at_valence_band_top_eV": {"+2": 0.21, "+1": 0.79, "0": 1.61, "-1": 4.02, "-2": 5.42}, "formation_energy_with_fermi_level_in_mid_gap_eV": 1.61, "growth_for_these_energies": {"chemical_potentials_from_elements_at_0_K_eV": {"O": -0.28}, "in_equilibrium_with": ["the phases into which the crystal would decompose, in its place", "solid Bi₁₄O₁₆(SeO₄)₅ (structure by analogy)", "solid Bi₂O(SeO₄)₂ (structure by analogy)", "solid Bi₂O₂(SeO₃) from the Materials Project"]}, "unpaired_electrons": {"+2": 2, "+1": 1, "0": 0, "-2": 0}}, "structure": {"origin_choice": 2, "cell": {"a": 5.727, "b": 15.221, "c": 5.746}, "sites": [["Bi", "8f", 0, 0.5788, 0.25], ["Se", "4a", 0, 0.25, 0.25], ["O", "8h", 0.25, 0, 0.0116], ["O", "16i", 0.1569, 0.1803, 0.4063]], "relaxed_in": "r²SCAN", "starting_structure": "a guess, made by putting other elements into another crystal's structure, and relaxing or resizing it with learned potentials"}, "ground_state": {"method": "r²SCAN", "program": "our DFT code", "energy_above_hull_meV_per_atom": 9, "magnetic_order": "none"}, "notes_on_the_results": {"notes": ["Aligned by the mean electrostatic potential, HSE06's valence-band top lies 0.53 eV below r²SCAN's, and its conduction-band bottom 0.29 eV above r²SCAN's, whose gap is 2.70 eV with the supercell's settings. These values leave out spin–orbit coupling, which narrows the ground state's gap by 0.48 eV. Unless it is said below, a deep level stays put while those edges move, so its depth changes by that edge's shift.", "The formation energies and levels are from single points in our DFT code with r²SCAN, at the same k-point, on the structures that VASP relaxed: the perfect cell's and the defect's at charges of +4, +3, +2, +1, 0, −1 and −2. The elements' energies are our DFT code's too, as the chemical potentials are. The structures, the spins, the orbitals that decide which states count and the relaxation that follows a capture are VASP's. So are r²SCAN's own gap and band edges above, and the energy by which the perfect crystal traps a carrier, which therefore compares only roughly with the energies here.", "The level (0/−2) takes more than one electron at once (negative U), and there the charge −1 lies 0.51 eV higher. It isn't clear whether one of its orbitals shifts with a band edge from r²SCAN to HSE06, which leaves its level (+4/+2) unsettled.", "At a charge of −2, it has 3 Bi at 2.17 to 2.25 Å and 5 O at 2.36 to 2.50 Å. At a charge of 0, it has 1 O at 1.46 Å. At a charge of +1, with one unpaired electron and 60% of the atoms' spin on two O, it has 1 O at 1.36 Å. At a charge of +2, with two unpaired electrons and 48% of the atoms' spin on three O, it has 1 O at 1.34 Å. At a charge of +4, it has 1 O at 1.34 Å.", "At a charge of +4 the defect can capture an electron from the conduction-band bottom, which frees 2.54 eV. Its luminescence isn't settled, since its level (+4/+3) turns on whether one of its orbitals moves with a band edge, which is in doubt, so these numbers are only for information. The atoms then move, and give 0.31 eV to phonons, so the emission peaks at 2.23 eV. Of that relaxation, 0.18 eV is the correction for the cell's size, mostly for the ions' polarisation beyond it. The motion and its forces are only those within the cell. By the forces that set off that motion, the phonons' mean energy is 48 meV, and so the Huang–Rhys factor is 6.5. That makes the band 0.29 eV wide at half its height in the cold, and 0.34 eV at 300 K. The two states' parabolas cross 4.0 eV up, which is the classical barrier to capture without light. Any error in HSE06's gap passes into these energies. This capture is at the level (+4/+3), 0.99 eV above the valence-band top and 2.54 eV below the conduction-band bottom. That isn't among the levels above, since the state at a charge of +3 misses being stable by 0.50 eV where it comes nearest. In that state, with one unpaired electron and 49% of the atoms' spin on two O, it has 1 O at 1.33 Å. Stiff modes rule the phonons' mean energy, so the Huang–Rhys factor is a lower bound. The electron is taken from its band's edge, though by this method it first traps itself in this crystal, by 0.52 eV, which would lower the zero-phonon line by as much. In our tests in GaN, this method's emission peaks were 0.15 to 0.9 eV too low.", "At a charge of +4, but for the move of the valence-band top to HSE06's, holes are bound hardly more deeply than in the perfect crystal, if at all, and may lie on the host. So that charge isn't counted. The charge +3 misses being stable by 0.50 eV. But its hole is taken to move with the valence-band top from r²SCAN to HSE06, which adds 0.53 eV, while those at +4 aren't, in much the same structure. So it may be stable, and its energy and levels aren't settled. Whether a charge more positive than +2 is stable isn't known, since that turns on an energy that this method can't give.", "These numbers aren't settled, and are only for information. With the Fermi level at the valence-band top, the formation energy came out at −0.76 eV at a charge of +4 and 0.22 eV at +3. Counted from the valence-band top, the runs put the level (+4/+2) at 0.49 eV.", "With the Fermi level less than 0.82 eV below the conduction-band bottom its energy is below zero, so it would form until it had pushed the Fermi level back.", "By this method, the last hole at a charge of +2 is bound hardly more deeply, if at all, than one that traps itself in the perfect crystal, which gains 0.65 eV with its self-interaction avoided. So it may belong or pass to the host, and that charge may not be stable. Each charge's spin was chosen at a k-point that splits degenerate levels, and in PBEsol unless another came close there, so a higher one may be the true one. Only its likeliest places were calculated, so a lower one may have been missed. Only the nearest neighbours are listed, so longer bonds may be left out. In such a compound of Bi, HSE06's gap may be too wide as well as too narrow, and the levels' depths err with it. The edges' error also passes into the formation energies of charged states, and of those with a shallow or localised carrier.", "The remaining notes are on the crystal's structure and ground state.", "Without spin–orbit coupling, a wide gap in r²SCAN of an oxide of Bi is typically within about 10% of the measured edge of absorption."]}, "run_times": {"this_property": ["Our DFT code, r²SCAN single point, 2 runs (18 atoms): 10 s (36 k-points) and 22 s (160 k-points) on 4 vCPUs (AMD EPYC).", "Our DFT code, HSE06 single point with band energies (18 atoms, 36 k-points, bands at 3 k-points): 70 s on 16 vCPUs (AMD EPYC).", "Our DFT code, r²SCAN single point with band energies (18 atoms, 72 k-points, bands at 4 k-points): 17 s on 4 vCPUs (AMD EPYC).", "Our DFT code, r²SCAN DFPT Γ-point phonons, permittivity and Born charges with their ground state (18 atoms, 75 k-points, further k-points of its own for the field's response): 56 s on 16 vCPUs (AMD EPYC).", "pydefect, finite-size charge corrections, 31 runs: 2 to 3 s each on 4 vCPUs (AMD EPYC), summing to 72 s.", "Our DFT code, r²SCAN single point, 8 runs (1 k-point): from 29 s (73 atoms, charged cell) to 72 s (73 atoms, spin-polarised, charged cell) on 4 vCPUs (Intel Xeon), summing to 6.8 min.", "Its runs, timed or not, include those on the perfect crystal, and any on an element, but not those behind its hull of competing phases."]}}